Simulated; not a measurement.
{"formula": "Tl3I2Br", "space_group": "Immm", "property": "orbital make-up of the electronic states", "method": {"name": "r²SCAN+rVV10, with Löwdin's projections of the states", "program": "our DFT code", "known_error": "In our tests on 61 crystals, our DFT code and VASP agreed within 0.05 eV on a centre and 1 point on a share nine times in ten, but another choice of orbitals often changes a share by 10 to 60% of itself, and typically moves a centre by 0.1 eV, or by 0.3 for an early metal's d and 0.7 for a metal's p."}, "notes": ["Our DFT code projects the states on free atoms' orbitals, made orthogonal by Löwdin's method, and our own script averages over energy, so counts and shares are approximate.", "A shell's centre is the mean energy of the middle 80% of its filled states, over all its element's atoms, and its marks are the means around their 10% and 90% points. Its count includes its share of the bonds, so a formally empty shell has one too.", "Energies are from the valence-band top, and states are counted down to −17 eV. A shell may have gaps between its marks, so its centre is a mean and needn't be a level. Weight in a distant band can pull a mark far out, and the centre too.", "The shares of the highest filled and the lowest empty state are means over any states that are degenerate with them. Those within 0.3 eV can differ, since a flatter band nearby can outweigh that state.", "The rest of the states lies in shells that aren't named, such as most elements' outer s, or in no orbital, as between the atoms.", "These states are calculated without spin–orbit coupling, which would split Br 4p, I 5p and Tl 6p.", "The remaining notes are on the crystal's structure and ground state.", "Without spin–orbit coupling, the gap in r²SCAN+rVV10 of a halide of Tl or Pb is typically about 10% too narrow.", "With spin–orbit coupling a gap in r²SCAN+rVV10 is usually too narrow, so it needn't be nearer the real one than the gap without."], "structure": {"cell": {"a": 4.849, "b": 6.85, "c": 14.432}, "sites": [["Tl", "2a", 0, 0, 0], ["Tl", "4i", 0, 0, 0.3456], ["I", "4j", 0.5, 0, 0.172], ["Br", "2d", 0.5, 0, 0.5]], "relaxed_in": "r²SCAN+rVV10", "starting_structure": "a calculated one from the Alexandria database"}, "values": {"filled_shells": {"Tl 6s": {"electrons_per_atom": 2.0, "centre_eV": -4.2, "lower_mark_eV": -5.3, "upper_mark_eV": -0.7}, "Tl 6p": {"electrons_per_atom": 0.9, "centre_eV": null, "lower_mark_eV": null, "upper_mark_eV": -1.3}, "I 5p": {"electrons_per_atom": 5.2, "centre_eV": -1.73, "lower_mark_eV": -3.8, "upper_mark_eV": -0.7}, "Br 4p": {"electrons_per_atom": 5.4, "centre_eV": -2.18, "lower_mark_eV": -3.9, "upper_mark_eV": -1.1}}, "shares_within_0.3_eV_of_the_valence_band_top_percent": {"I 5p": 49, "Tl 6s": 32, "Br 4p": 15, "Tl 6p": 3, "the rest": 1}, "shares_within_0.3_eV_of_the_conduction_band_bottom_percent": {"Tl 6p": 81, "I 5p": 2, "Tl 6s": 1, "Br 4p": 1, "the rest": 15}, "shares_of_the_highest_filled_state_percent": {"I 5p": 48, "Tl 6s": 34, "Br 4p": 18, "the rest": 1}, "shares_of_the_lowest_empty_state_percent": {"Tl 6p": 83, "Tl 6s": 1, "the rest": 16}}, "ground_state": {"method": "r²SCAN+rVV10", "program": "our DFT code", "energy_above_hull_meV_per_atom": 30, "magnetic_order": "none"}, "notes_on_the_results": {"notes": ["Part of Tl 6p lies far down, among the s bands, which pull its lower mark down to −12.6 eV, and can pull its centre too, which comes out at −3.67 eV, so neither is given as a value."]}, "run_times": {"this_property": ["Our DFT code, r²SCAN+rVV10 single point with density of states (6 atoms, 6×6×6 k-mesh, 12×12×12 k-mesh for the density of states): 16 s on 16 vCPUs (AMD EPYC)."]}}